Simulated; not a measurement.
{"formula": "Hf3Rh2CuGaAl2", "space_group": "Amm2", "property": "optical response and colour of a metal", "method": {"name": "r²SCAN", "program": "dft", "known_error": "In our tests on 21 metals, its reflectance near 633 nm missed the measured one by 4 percentage points in the median, but by 19 to 28 in copper, TiN and AuAl₂, and in an earlier test by 38 in VN."}, "notes": ["The spectrum is that of independent particles, without local fields or spin–orbit coupling. The free electrons' damping isn't calculated, but taken as 0.1 eV. The transitions between bands are smeared by 0.1 eV, and their lifetimes, which would smooth peaks and dips, are left out.", "A reflectance is a flat surface's at normal incidence, and the colour is that of its mirror reflection in daylight. They and ε are means over polarisations. The film is free-standing and has that mean ε, and the sunlight is AM1.5G. The sphere is far smaller than the wavelength, and a value for a range is a mean over photon energy.", "The lowest plasmon is taken as the first energy at which ε₁ rises through zero with an ε₂ under 2, or under 5 if that zero is sharp. The strongest peak of energy loss can lie far higher. Over 8 eV ε₁ often grazes zero, so the plasmon can be many eV wide, and another zero could have counted. Its energy hasn't been tested against measurement."], "structure": {"cell": {"a": 3.329, "b": 12.39, "c": 7.19}, "sites": [["Hf", "2a", 0, 0, 0], ["Hf", "4d", 0, 0.1983, 0.3979], ["Rh", "4e", 0.5, 0.1687, 0.0948], ["Cu", "2a", 0, 0, 0.5968], ["Ga", "2b", 0.5, 0, 0.3377], ["Al", "4e", 0.5, 0.1283, 0.7283]], "relaxed_in": "r²SCAN", "starting_structure": "a calculated one from the Open Quantum Materials Database"}, "values": {"unscreened_plasma_energy_of_free_electrons_eV": 3.48, "least_unscreened_plasma_energy_over_polarisations_eV": 1.61, "polarisation_of_plasmon_and_onset": "along a", "lowest_plasmon_eV": 17.19, "interband_onset_eV": null, "reflectance_percent": {"450 nm": 54, "550 nm": 55, "633 nm": 56, "650 nm": 57}, "permittivity_at_633_nm": {"ε1": 1.5, "ε2": 24}, "interband_ε2": {"0.5 eV": 8.5, "0.75 eV": 16, "1 eV": 33, "1.25 eV": 51, "1.5 eV": 33, "2 eV": 23, "3 eV": 16, "5 eV": 11}, "colour_CIELAB": {"L*": 79, "a*": 1, "b*": 1, "C*": 1}, "sunlight_absorbed_by_an_opaque_piece_percent": 42, "daylight_through_a_10_nm_film_percent": 20, "width_of_hyperbolic_range_eV": 0.37, "absorption_of_a_small_sphere_in_water_um2_per_um3": {"400 to 700 nm": 13, "700 to 1350 nm": 3.4}, "mean_interband_ε2_from_800_to_2500_nm": 30}, "ground_state": {"method": "r²SCAN", "program": "dft", "energy_above_hull_meV_per_atom": 16, "magnetic_order": "none"}, "notes_on_the_results": {"notes": ["The free electrons' plasma energy is 3.48 eV (5.5 along a, 1.6 along b and 1.9 along c). The plasmon is given for light polarised along a, where the crystal conducts best. That polarisation's ε₁ first rises through zero at 0.84 eV, but with an ε₂ of 17 that is too damped to count as a plasmon. The lowest zero that is sharp, or has little loss, is the plasmon at 17.19 eV.", "Up to 8 eV, the mean ε₂ of the transitions between bands has local peaks of 53 at 1.2 eV and 15 at 4.2 eV. For light polarised along a, the ε₂ of the transitions between bands is already over 1 at 0.3 eV, the lowest energy that is looked at, so no onset is given. A clear window, in which it stays under 1 just above the plasmon, is looked for only where the plasmon lies under 5 eV.", "At 633 nm, by axis, ε is −0.83 + 21i along a, 1.2 + 28i along b and 4.1 + 24i along c. Depending on the polarisation, it reflects 55% along a, 58% along b and 54% along c, a contrast of 4 points.", "The absorption of a small sphere of it in water has no strong, clear peak between 0.5 and 5 eV, but rises to 47 μm² per μm³ by 5 eV. The sphere's plasmon needs ε₁ near −3.5 and a small ε₂.", "From 0.37 eV to 0.74 eV the crystal is hyperbolic: ε₁ is negative for one polarisation and positive for another, and in both larger in size than ε₂. The loss matters least at 0.47 eV, where ε is −99 + 37i along a, 29 + 11i along b and 28 + 12i along c. Its lower end is set by the positive ε₁, and just beyond it ε is 17 + 18i along b. Its upper end is set by the negative ε₁, and just beyond it ε is −16 + 16i along a."]}, "run_times": {"this_property": ["r²SCAN single point with independent-particle optics (9 atoms, 396 k-points, 99-point k-mesh for the optics, 147 bands, k·p interpolation between the k-points): 2.2 min on 4 vCPUs (AMD EPYC)."]}}